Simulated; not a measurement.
{"formula": "La3Mg3PdAu2", "space_group": "P-62m", "property": "plasma frequency and Fermi velocity", "method": {"name": "r²SCAN", "program": "The DFT code and BoltzTraP2 26.3.1", "known_error": "In our tests on 28 metals, its plasma frequencies missed the measured ones by 13% in the median and were mostly too high, most of all in the magnets Fe and FeSn, at 1.7 and 2.6 times the measured."}, "notes": ["BoltzTraP2 interpolated the bands from 228 irreducible k-points. The sums over the Fermi surface are at 300 K, without spin–orbit coupling. The plasma frequency is Drude's, unscreened. All electrons are taken to have one mean free path λ, which isn't calculated. Correlations that make electrons heavier are left out."], "values": {"plasma_frequency_eV": 3.59, "rms_fermi_velocity_1e5_m_per_s": 3.91, "resistivity_times_mean_free_path_1e-16_ohm_m2": 15.8, "lowest_plasma_frequency_eV": 3.38, "highest_plasma_frequency_eV": 3.97, "resistivity_times_mean_free_path_along_best_axis_1e-16_ohm_m2": 13.5, "resistivity_times_mean_free_path_along_worst_axis_1e-16_ohm_m2": 17.3}, "structure": {"cell": {"a": 7.896, "c": 4.174}, "sites": [["La", "3f", 0.4153, 0, 0], ["Mg", "3g", 0.7698, 0, 0.5], ["Pd", "1a", 0, 0, 0], ["Au", "2d", "1/3", "2/3", 0.5]], "relaxed_in": "r²SCAN", "starting_structure": "a calculated one from the Open Quantum Materials Database"}, "ground_state": {"method": "r²SCAN", "program": "dft", "energy_above_hull_meV_per_atom": 6, "magnetic_order": "none"}, "notes_on_the_results": {"notes": ["The plasma frequency is 3.38 eV in the ab plane and 3.97 along c, with a root mean square of 3.59. On their own k-mesh, these sums have 0.81 states per eV and atom at the Fermi level.", "The resistivity times λ is 17.3 × 10⁻¹⁶ Ω m² in the ab plane and 13.5 along c, with a harmonic mean of 15.8."]}, "run_times": {"this_property": ["r²SCAN single point with band energies (9 atoms, 250 k-points, bands at 42 k-points): 26 s on 4 vCPUs (AMD EPYC).", "r²SCAN single point with band energies, 4 runs (9 atoms, 250 k-points): from 12 s (bands at 108 k-points) to 31 s (bands at 320 k-points) on 16 vCPUs (AMD EPYC), summing to 88 s.", "BoltzTraP2, band interpolation and Boltzmann transport, 3 runs (9 atoms, 6 bands): from 3 s (42 irreducible k-points) to 4 s (228 irreducible k-points) on 4 vCPUs (Intel Xeon), summing to 11 s.", "Together these used 26 vCPU-minutes."]}}